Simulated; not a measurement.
{"material": "amorphous SiO₂/largely crystalline HfO₂ with an oxide layer of 50% Po and 50% Th", "family": "dipole layers between amorphous silica and largely crystalline hafnia", "design": {"dopant": "Th", "codopant": "Po", "share": 50}, "added_cations_1e14_per_cm2": {"Po": 3.63, "Th": 3.63}, "method": "Learned potentials made this structure. NEP89 quenched the two films, and PET-MAD relaxed them, and then, with every mass set to 25 u, melted the middle of the stack at 5000 K, held it at 3200 K for 4.5 ps, cooled it to 1400 K in 9 ps and then to 100 K, and relaxed it. r²SCAN at 500 eV (PAW, Γ point, dipole correction) then relaxed it for up to 12 steps, towards 0.12 eV/Å. Atoms tagged 0 stayed where the potentials put them, and those tagged 2 moved as one body. The undoped stacks' and crystalline oxides' values were calculated beforehand in the DFT code, with the same PAW files. A threshold shift is the vacuum step of a blank, which is the same stack with a layer of HfO₂, less this stack's.", "check_against_measurements": "This method missed its check: for six elements, differences between mean shifts were 0.32 V off, where 0.25 was allowed and predicting no change gives 0.44. That supports a large change's direction, and not its size. The other quantities are unchecked. No measured shift was compared for Po. No measured shift was compared for Th.", "limits": "There is no silicon channel, gate metal or fixed charge, and the layer was put at the interface by hand. The potentials have no explicit long-range electrostatics. PET-MAD's energies favour large dipoles more than r²SCAN's do, so it probably exaggerates differences between layers. The slab's free faces can set its gap. The melt's height is fixed by an assumed volume for each oxide, which the added thickness mostly repeats.", "note": "This is one small glass. Its step scatters from glass to glass by 0.6 to 1.2 V, depending on the layer, so only the mean of many is a prediction. A state's shares are as the DFT code divides it among the atoms, and another division would give other shares.", "zero_of_the_shifts": "The blank only adds HfO₂ to HfO₂, which should shift nothing, yet its vacuum step lies 0.26 ± 0.05 V from that of the stack with no layer, for an unknown cause. So the zero of these shifts is unsure by about that much, and those from the blank were mostly more negative than the measured ones.", "threshold_shift_of_all_cells_V": {"mean": -0.834, "standard_error": 0.07, "cells": 127, "mean_from_the_stack_with_no_layer": -0.569}, "r2SCAN": {"vacuum_step_hafnia_less_silica_eV": -1.216, "slab_gap_eV": 3.299, "highest_filled_state_shares": {"O": 0.94, "Si": 0.0, "Hf": 0.05, "Th": 0.0, "Po": 0.0}, "lowest_empty_state_shares": {"O": 0.49, "Si": 0.01, "Hf": 0.04, "Th": 0.02, "Po": 0.43}, "threshold_shift_V": 0.114, "largest_force_left_eV_per_angstrom": 0.124, "dopants": {"Po": {"effective_coordination_number": 4.0, "oxygen_bond_angstrom": 2.121, "share_of_its_oxygens_on_Si": 0.31, "share_of_its_oxygens_on_Hf": 0.62}, "Th": {"effective_coordination_number": 5.51, "oxygen_bond_angstrom": 2.321, "share_of_its_oxygens_on_Si": 0.55, "share_of_its_oxygens_on_Hf": 0.4}}, "Si_O_Si_bridges": 40, "oxygens_on_one_Si": 16, "O_O_bonds": 0}, "structure_from_the_learned_potentials": {"cell_angstrom": [10.5, 10.5, 30.0], "elements": "O Si O Si O O Si Si O Si O Si O O O O Si O O O O Si Si O O O Si O O O O O Si O O O O Si O O O O Si O O Si Si Si O O O Si O O Si O O O O O O Si Si O O O O O Si Si Si Si O O O O O Hf O Hf O Hf O O O O Hf O O O Hf O O O Hf Hf O O O O O Hf O O O Hf O O O O O Hf Hf Hf Hf Hf Hf O O Hf O O O O Hf Hf O Hf O O Hf O Hf O O O O Hf Hf Hf O O O O O O O O O Th O Po O O O O O Th O O O O O Th Po Po Th Po", "tags": "110001111000001110101000011001101010100010010100000011001001111111111100121211121111221212211211111221221222122112122122212212122222111122121211111111111111111111111111", "positions_angstrom": [[1.28, 2.851, 18.093], [7.968, 1.416, 13.758], [5.775, 4.204, 5.688], [0.482, 7.724, 6.331], [7.397, 4.171, 7.698], [2.86, 3.447, 10.003], [5.423, 0.092, 10.714], [0.606, 3.299, 16.652], [0.206, 8.303, 18.498], [7.151, 4.893, 6.251], [1.87, 5.605, 8.567], [2.647, 4.184, 8.577], [4.549, 8.046, 6.589], [10.038, 4.964, 7.563], [7.238, 2.542, 9.804], [7.478, 5.301, 10.278], [6.415, 6.491, 9.96], [0.224, 9.252, 5.787], [7.457, 7.761, 9.99], [6.677, 8.81, 7.702], [5.618, 0.024, 12.302], [1.114, 0.074, 6.24], [10.056, 5.0, 5.932], [2.691, 8.866, 8.492], [0.391, 0.531, 7.608], [4.79, 1.54, 10.294], [3.23, 1.951, 10.558], [0.072, 7.45, 7.907], [1.223, 1.496, 5.458], [10.116, 5.817, 10.001], [8.058, 1.436, 12.136], [8.544, 4.627, 5.427], [2.744, 9.625, 9.917], [0.797, 4.043, 5.451], [5.352, 6.439, 11.195], [3.434, 2.932, 5.742], [6.787, 10.26, 9.887], [5.918, 7.465, 7.22], [4.088, 4.281, 7.842], [10.306, 6.548, 5.449], [7.216, 2.794, 14.263], [8.363, 1.619, 7.793], [0.286, 5.98, 8.587], [9.25, 3.539, 11.082], [2.669, 10.062, 6.293], [0.281, 5.808, 13.071], [9.507, 0.617, 8.415], [7.537, 9.067, 9.048], [5.611, 6.534, 8.512], [2.092, 7.518, 6.279], [8.942, 9.605, 8.52], [4.738, 3.371, 6.645], [9.398, 1.165, 14.446], [9.601, 1.206, 9.945], [7.131, 2.637, 8.182], [1.788, 3.089, 7.705], [9.325, 5.854, 12.278], [5.706, 2.26, 7.416], [6.842, 6.506, 6.283], [1.21, 7.02, 12.617], [4.304, 9.458, 10.35], [8.517, 2.128, 10.744], [5.464, 6.18, 12.806], [5.559, 7.562, 13.655], [10.051, 6.048, 14.545], [1.701, 8.939, 10.943], [9.48, 3.199, 16.722], [0.442, 9.437, 13.349], [1.575, 8.61, 12.544], [8.963, 5.1, 10.874], [1.808, 2.898, 6.067], [3.081, 8.616, 6.927], [9.126, 8.192, 20.546], [2.035, 9.151, 24.569], [9.32, 2.872, 20.508], [5.535, 9.149, 24.565], [1.312, 4.714, 16.244], [0.202, 6.853, 20.401], [3.808, 8.507, 18.871], [3.786, 2.751, 24.131], [2.072, 2.911, 20.6], [3.865, 1.77, 20.495], [3.752, 0.5, 18.935], [3.915, 3.13, 18.753], [3.788, 4.221, 22.74], [7.287, 4.22, 22.749], [6.094, 4.258, 14.853], [2.044, 6.708, 24.513], [6.409, 4.038, 16.901], [0.285, 4.224, 22.752], [7.285, 2.747, 24.136], [2.046, 5.586, 20.928], [7.266, 8.626, 18.919], [9.035, 6.707, 24.52], [3.752, 7.077, 20.422], [0.38, 1.733, 20.494], [6.835, 5.975, 18.784], [7.306, 0.7, 18.909], [0.537, 5.581, 18.839], [2.039, 3.9, 24.561], [7.289, 1.494, 22.549], [5.507, 9.619, 19.217], [3.794, 6.749, 22.555], [0.278, 1.498, 22.554], [1.068, 4.439, 13.041], [5.538, 5.338, 23.037], [0.283, 9.469, 22.755], [7.288, 6.747, 22.558], [3.775, 5.656, 18.944], [3.784, 9.469, 22.748], [9.033, 3.898, 24.569], [5.498, 4.408, 19.286], [2.156, 4.419, 19.217], [3.787, 8.0, 24.142], [2.007, 9.619, 19.099], [0.285, 8.002, 24.149], [9.035, 5.339, 23.045], [2.119, 0.317, 20.882], [5.536, 1.455, 24.501], [7.285, 7.999, 24.145], [3.784, 1.494, 22.549], [8.95, 0.354, 20.892], [7.287, 9.466, 22.751], [5.537, 6.705, 24.515], [9.036, 9.683, 19.155], [0.284, 2.751, 24.139], [7.367, 3.458, 19.028], [5.536, 0.083, 23.032], [0.287, 6.75, 22.563], [9.033, 9.15, 24.573], [2.034, 0.086, 23.038], [5.533, 3.897, 24.562], [7.341, 7.076, 20.442], [1.98, 10.345, 17.103], [4.391, 3.308, 15.468], [9.23, 8.163, 15.78], [2.034, 1.459, 24.506], [9.034, 0.087, 23.039], [7.541, 1.992, 20.499], [2.038, 5.34, 23.039], [5.598, 2.885, 20.669], [9.031, 1.456, 24.512], [7.43, 5.846, 15.658], [5.526, 8.118, 20.671], [8.973, 5.74, 20.897], [6.878, 5.444, 13.22], [4.487, 5.031, 13.474], [7.037, 0.272, 14.578], [3.007, 8.892, 13.216], [4.781, 9.711, 14.122], [2.398, 0.727, 9.854], [8.213, 7.096, 14.27], [3.492, 0.906, 14.775], [5.465, 0.312, 20.871], [1.916, 8.084, 20.497], [8.932, 10.352, 17.059], [2.976, 2.04, 12.145], [0.299, 10.191, 15.429], [5.556, 10.457, 16.983], [5.508, 5.584, 20.924], [0.273, 0.336, 19.081], [1.302, 2.208, 15.61], [1.535, 8.067, 15.783], [3.39, 1.567, 16.908], [8.192, 4.768, 17.628], [0.302, 6.843, 16.672], [2.728, 3.28, 13.893], [7.32, 1.044, 16.727]]}, "structure_after_r2SCAN": {"cell_angstrom": [10.5, 10.5, 30.0], "elements": "O Si O Si O O Si Si O Si O Si O O O O Si O O O O Si Si O O O Si O O O O O Si O O O O Si O O O O Si O O Si Si Si O O O Si O O Si O O O O O O Si Si O O O O O Si Si Si Si O O O O O Hf O Hf O Hf O O O O Hf O O O Hf O O O Hf Hf O O O O O Hf O O O Hf O O O O O Hf Hf Hf Hf Hf Hf O O Hf O O O O Hf Hf O Hf O O Hf O Hf O O O O Hf Hf Hf O O O O O O O O O Th O Po O O O O O Th O O O O O Th Po Po Th Po", "tags": "110001111000001110101000011001101010100010010100000011001001111111111100121211121111221212211211111221221222122112122122212212122222111122121211111111111111111111111111", "positions_angstrom": [[1.442, 3.261, 18.001], [7.987, 1.573, 13.775], [5.775, 4.204, 5.688], [0.482, 7.724, 6.331], [7.397, 4.171, 7.698], [2.871, 3.466, 10.008], [5.442, 0.132, 10.703], [0.707, 3.688, 16.592], [0.226, 8.66, 18.592], [7.151, 4.893, 6.251], [1.87, 5.605, 8.567], [2.647, 4.184, 8.577], [4.549, 8.046, 6.589], [10.038, 4.964, 7.563], [7.253, 2.556, 9.808], [7.477, 5.314, 10.31], [6.429, 6.507, 9.953], [0.224, 9.252, 5.787], [7.488, 7.758, 9.973], [6.677, 8.81, 7.702], [5.637, 0.11, 12.291], [1.114, 0.074, 6.24], [10.056, 5.0, 5.932], [2.691, 8.866, 8.492], [0.391, 0.531, 7.608], [4.81, 1.577, 10.265], [3.239, 1.951, 10.512], [0.072, 7.45, 7.907], [1.223, 1.496, 5.458], [10.109, 5.85, 9.997], [8.102, 1.503, 12.157], [8.544, 4.627, 5.427], [2.774, 9.658, 9.892], [0.797, 4.043, 5.451], [5.366, 6.555, 11.181], [3.434, 2.932, 5.742], [6.807, 10.268, 9.894], [5.918, 7.465, 7.22], [4.088, 4.281, 7.842], [10.306, 6.548, 5.449], [7.219, 2.961, 14.225], [8.363, 1.619, 7.793], [0.286, 5.98, 8.587], [9.283, 3.573, 11.069], [2.669, 10.062, 6.293], [0.283, 5.928, 13.115], [9.507, 0.617, 8.415], [7.537, 9.067, 9.048], [5.611, 6.534, 8.512], [2.092, 7.518, 6.279], [8.942, 9.605, 8.52], [4.738, 3.371, 6.645], [9.398, 1.381, 14.524], [9.61, 1.216, 9.944], [7.131, 2.637, 8.182], [1.788, 3.089, 7.705], [9.35, 5.893, 12.287], [5.706, 2.26, 7.416], [6.842, 6.506, 6.283], [1.177, 7.167, 12.654], [4.331, 9.499, 10.329], [8.546, 2.163, 10.739], [5.514, 6.355, 12.793], [5.672, 7.75, 13.621], [10.036, 6.24, 14.564], [1.755, 9.03, 10.97], [9.596, 3.548, 16.72], [0.567, 9.63, 13.376], [1.646, 8.73, 12.574], [8.975, 5.136, 10.892], [1.808, 2.898, 6.067], [3.081, 8.616, 6.927], [9.169, 8.554, 20.633], [2.098, 9.516, 24.601], [9.361, 3.218, 20.489], [5.598, 9.514, 24.597], [1.311, 5.176, 16.247], [0.26, 7.237, 20.425], [3.862, 8.855, 18.899], [3.849, 3.116, 24.163], [2.104, 3.258, 20.594], [3.911, 2.112, 20.52], [3.8, 0.848, 18.947], [3.995, 3.477, 18.797], [3.851, 4.586, 22.772], [7.35, 4.585, 22.781], [6.152, 4.472, 14.835], [2.107, 7.073, 24.545], [6.53, 4.206, 16.838], [0.348, 4.589, 22.784], [7.348, 3.112, 24.167], [2.093, 5.94, 20.943], [7.337, 8.95, 18.955], [9.098, 7.072, 24.552], [3.806, 7.446, 20.455], [0.414, 2.075, 20.547], [6.907, 6.284, 18.781], [7.369, 1.031, 18.912], [0.683, 6.016, 18.784], [2.102, 4.265, 24.593], [7.352, 1.86, 22.581], [5.57, 9.96, 19.244], [3.856, 7.114, 22.586], [0.341, 1.863, 22.586], [1.111, 4.582, 13.104], [5.601, 5.703, 23.069], [0.346, 9.834, 22.787], [7.351, 7.112, 22.59], [3.856, 6.011, 18.992], [3.847, 9.834, 22.78], [9.096, 4.263, 24.601], [5.555, 4.754, 19.372], [2.248, 4.772, 19.237], [3.85, 8.365, 24.173], [2.049, 9.971, 19.121], [0.348, 8.368, 24.18], [9.098, 5.704, 23.076], [2.184, 0.675, 20.909], [5.6, 1.82, 24.533], [7.348, 8.364, 24.177], [3.847, 1.859, 22.581], [9.017, 0.715, 20.928], [7.35, 9.832, 22.782], [5.6, 7.07, 24.546], [9.112, 10.008, 19.208], [0.347, 3.116, 24.171], [7.383, 3.761, 19.05], [5.599, 0.448, 23.064], [0.35, 7.115, 22.595], [9.096, 9.516, 24.605], [2.097, 0.452, 23.07], [5.596, 4.262, 24.593], [7.398, 7.413, 20.462], [2.005, 10.678, 17.107], [4.434, 3.543, 15.438], [9.249, 8.491, 15.596], [2.096, 1.824, 24.537], [9.097, 0.452, 23.07], [7.582, 2.316, 20.523], [2.101, 5.705, 23.071], [5.647, 3.243, 20.745], [9.094, 1.821, 24.544], [7.44, 6.141, 15.65], [5.585, 8.478, 20.695], [9.052, 6.09, 20.883], [6.916, 5.6, 13.202], [4.511, 5.236, 13.454], [7.054, 0.441, 14.596], [3.09, 8.946, 13.25], [4.828, 9.876, 14.149], [2.431, 0.754, 9.752], [8.25, 7.313, 14.225], [3.56, 1.112, 14.776], [5.536, 0.68, 20.883], [1.979, 8.453, 20.537], [8.992, 10.588, 17.096], [2.946, 1.987, 12.089], [0.316, 10.345, 15.449], [5.63, 10.746, 17.021], [5.592, 5.961, 20.964], [0.33, 0.713, 19.104], [1.445, 2.653, 15.536], [1.587, 8.227, 15.963], [3.446, 1.886, 16.899], [8.2, 5.012, 17.638], [0.284, 7.031, 16.728], [2.86, 3.396, 13.735], [7.406, 1.257, 16.726]]}, "run_times": ["melt and quench of 2 cells with the learned potential PET-MAD, 64 runs (168 atoms): 4,283 to 6,099 s each on 4 vCPUs (AMD EPYC).", "r²SCAN relaxation, 128 runs (168 atoms): 510 to 3,477 s each on 16 vCPUs (AMD EPYC, Intel Xeon).", "HSE06 single point, 4 runs (168 atoms): 760 to 1,526 s each on 16 vCPUs (AMD EPYC, Intel Xeon)."]}